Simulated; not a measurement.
{"formula": "V3RuIr6", "space_group": "P2_1/m", "property": "relaxed structure and formation energy", "method": {"name": "r²SCAN", "program": "dft", "known_error": "On magnetic metals in our tests, it missed measured formation enthalpies by 0.08 eV per atom and volumes by 2% on average. Its competing phases and elements may have used any of our builds. Put on one zero, their energies agreed within 0.13 meV per atom in nine of ten, but about one magnetic run in fifty ended in another state."}, "notes": ["A learned potential took the relaxation's first steps, and DFT finished it. No distortion of lower symmetry was looked for, except any that an order of spins or orbitals brings, so the crystal may be unstable against one.", "The values with spin–orbit coupling rest on a further run, with no atom moved and the spins started along c. All the others leave it out.", "The hull is built from a list of measured and predicted phases of these elements, in the same method. Most of those were relaxed by a learned potential and then loosely by DFT, which in a few left the potential's cell as it was.", "In our tests the cohesive energies of 22 transition metals missed by 0.4 eV per atom on average, and a compound carries its elements' errors in proportion.", "The states at the Fermi level are averaged over about 0.1 eV.", "A label such as V1 counts that element's sites, in the structure's order.", "The formation energy is relative to bcc V, hcp Ru and fcc Ir.", "Our list of phases has no other structure of this formula, so none was compared.", "r²SCAN can give a metal moments that are too large, or that the real one lacks, and can choose the wrong order."], "caution": "Some of these results are doubtful; see the notes after them.", "structure": {"cell": {"a": 7.201, "b": 4.318, "c": 9.383, "beta": 109.27}, "sites": [["V", "2e", 0.0881, 0.25, 0.2329], ["V", "2e", 0.3012, 0.25, 0.0316], ["V", "2e", 0.6942, 0.25, 0.6306], ["Ru", "2e", 0.9036, 0.25, 0.4338], ["Ir", "2e", 0.0968, 0.25, 0.7318], ["Ir", "2e", 0.2961, 0.25, 0.531], ["Ir", "2e", 0.4948, 0.25, 0.3303], ["Ir", "2e", 0.5005, 0.25, 0.8335], ["Ir", "2e", 0.6997, 0.25, 0.1319], ["Ir", "2e", 0.8921, 0.25, 0.929]], "relaxed_in": "r²SCAN", "before_relaxation": {"source": "a calculated one from the Alexandria database", "space_group": "P2_1/m", "cell": {"a": 7.247, "b": 4.347, "c": 9.455, "beta": 109.28}, "sites": [["V", "2e", 0.0887, 0.25, 0.2335], ["V", "2e", 0.3012, 0.25, 0.0322], ["V", "2e", 0.6947, 0.25, 0.6321], ["Ru", "2e", 0.9034, 0.25, 0.4332], ["Ir", "2e", 0.0953, 0.25, 0.732], ["Ir", "2e", 0.2955, 0.25, 0.5302], ["Ir", "2e", 0.4932, 0.25, 0.3302], ["Ir", "2e", 0.5006, 0.25, 0.8329], ["Ir", "2e", 0.6994, 0.25, 0.1321], ["Ir", "2e", 0.892, 0.25, 0.9287]]}}, "values": {"formation_energy_eV_per_atom": -0.488, "energy_above_hull_meV_per_atom": 30, "cohesive_energy_eV_per_atom": 6.79, "band_gap_eV": 0.0, "states_at_fermi_level_per_eV_per_atom": 0.55, "unenhanced_sommerfeld_coefficient_mJ_per_K2_per_mol_of_atoms": 1.29, "density_g_per_cm3": 16.97, "volume_Å3_per_atom": 13.77, "magnetic_order": "ferromagnetic", "kind_of_order_is_decided_in_this_method": false, "net_moment_μB_per_formula_unit": 1.33, "formation_energy_with_spin_orbit_eV_per_atom": -0.489, "band_gap_with_spin_orbit_eV": 0.0, "states_at_fermi_level_with_spin_orbit_per_eV_per_atom": 0.54, "dimensions_of_bonding": 3, "is_polar": false, "nearest_neighbours_Å": {"V–Ir": 2.61, "V–Ru": 2.64, "Ir–Ir": 2.66}, "neighbours": {"V1": "8 Ir at 2.61 to 2.77 Å, 1 Ru at 2.64 Å and 3 V (2 at 2.73 and 1 at 2.80 Å) [anticuboctahedron]", "V2": "11 Ir at 2.65 to 2.78 Å and 1 V at 2.80 Å [anticuboctahedron]", "V3": "9 Ir at 2.64 to 2.74 Å, 2 V at 2.73 Å and 1 Ru at 2.74 Å [anticuboctahedron]", "Ru": "2 V at 2.64 and 2.74 Å, 2 Ru at 2.64 Å and 8 Ir at 2.66 to 2.78 Å [anticuboctahedron]", "Ir1 and Ir2": "4 V at 2.61 to 2.74 Å, 3 Ru at 2.66 to 2.68 Å and 5 Ir at 2.69 to 2.74 Å [anticuboctahedron]", "Ir3": "5 V at 2.64 to 2.77 Å, 6 Ir at 2.66 to 2.73 Å and 1 Ru at 2.78 Å [anticuboctahedron]", "Ir4": "8 Ir at 2.66 to 2.74 Å and 4 V (2 at 2.67, 1 at 2.70 and 1 at 2.71 Å) [anticuboctahedron]", "Ir5": "4 V (1 at 2.64, 2 at 2.65 and 1 at 2.71 Å), 7 Ir at 2.67 to 2.73 Å and 1 Ru at 2.73 Å [anticuboctahedron]", "Ir6": "7 V at 2.66 to 2.78 Å and 5 Ir at 2.66 to 2.74 Å [anticuboctahedron]"}, "lowest_mixture_of_other_formulas": [{"formula": "VIr3", "space_group": "P6_3/mmc", "share_of_atoms": 0.72, "formation_energy_eV_per_atom": -0.554, "structure_is_from": "the Materials Project"}, {"formula": "V3Ru5", "space_group": "Pbam", "share_of_atoms": 0.16, "formation_energy_eV_per_atom": -0.29, "structure_is_by_analogy": true}, {"formula": "VIr", "space_group": "Cmmm", "share_of_atoms": 0.12, "formation_energy_eV_per_atom": -0.605, "structure_is_from": "the Materials Project"}], "energy_above_that_mixture_meV_per_atom": 30}, "notes_on_the_results": {"notes": ["The VIr₃ in the mixture lies 19 meV per atom below a measured form, which is in space group Pm-3m (COD 1538096).", "The magnetic order is undecided, since the lowest states are too close to rank with confidence."]}, "run_times": {"relaxation_and_ground_state": ["The learned potential PET-OMat, first guess at the structure, which DFT may not use (20 atoms): 16 s on 4 vCPUs (Intel Xeon).", "r²SCAN single point (20 atoms, 36 k-points, spin-polarised): 56 s on 4 vCPUs (Intel Xeon).", "r²SCAN single point, 31 runs: from 15 s (20 atoms, 120 k-points, light settings) to 2.9 min (40 atoms, 160 k-points, spin-polarised) on 16 vCPUs (Intel Xeon), summing to 40 min.", "r²SCAN relaxation (20 atoms, 140 k-points, spin-polarised, 6 steps): 96 s on 16 vCPUs (Intel Xeon).", "r²SCAN single point with band energies (20 atoms, 320 k-points, bands at 252 k-points, spin-polarised): 2.4 min on 16 vCPUs (Intel Xeon).", "r²SCAN single point with density of states (20 atoms, 72 k-points, 576-point k-mesh for the density of states, spin-polarised): 79 s on 16 vCPUs (Intel Xeon).", "r²SCAN+SOC single point with density of states (20 atoms, 72 k-points, 576-point k-mesh for the density of states): 2.7 min on 16 vCPUs (Intel Xeon).", "Together these used 13 vCPU-hours."]}}